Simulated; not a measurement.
{"formula": "YCu2Al", "space_group": "P6_3/mmc", "property": "orbital make-up of the electronic states", "method": {"name": "r²SCAN, with Löwdin's projections of the states", "program": "our DFT code", "known_error": "In our tests on 61 crystals, our DFT code and VASP agreed within 0.05 eV on a centre and 1 point on a share nine times in ten, but another choice of orbitals often changes a share by 10 to 60% of itself, and typically moves a centre by 0.1 eV, or by 0.3 for an early metal's d and 0.7 for a metal's p."}, "notes": ["Our DFT code projects the states on free atoms' orbitals, made orthogonal by Löwdin's method, and our own script averages over energy, so counts and shares are approximate.", "A shell's centre is the mean energy of the middle 80% of its filled states, over all its element's atoms, and its marks are the means around their 10% and 90% points. Its count includes its share of the bonds, so a formally empty shell has one too.", "Energies are from the Fermi level, and states are counted down to −12 eV, or −17 for Y 4d and Al 3p. A shell may have gaps between its marks, so its centre is a mean and needn't be a level. Weight in a distant band can pull a mark far out, and the centre too.", "Densities of states are of both spins, and are converged to about 5%, except beside narrow peaks and in dips. Those at the Fermi level are averaged over about 0.1 eV, so beside a steep edge they take in its tail.", "The rest of the states lies in shells that aren't named, such as most elements' outer s, or in no orbital, as between the atoms. Most metals' empty p shells aren't projected on, so their neighbours' counts and shares take in part of that weight.", "The d shell of Y is wide enough to take in part of the neighbours' states, so its weight in the filled states and at the Fermi level can be too high."], "caution": "The crystal's structure or ground state is in some doubt; see the notes after the results.", "structure": {"cell": {"a": 4.262, "c": 8.806}, "sites": [["Y", "2c", "1/3", "2/3", 0.25], ["Cu", "4f", "1/3", "2/3", 0.5707], ["Al", "2a", 0, 0, 0]], "relaxed_in": "r²SCAN", "starting_structure": "a calculated one from the Alexandria database"}, "values": {"filled_shells": {"Y 4d": {"electrons_per_atom": 2.2, "centre_eV": -2.31, "lower_mark_eV": -5.6, "upper_mark_eV": -0.3}, "Cu 3d": {"electrons_per_atom": 9.7, "centre_eV": -3.45, "lower_mark_eV": -4.3, "upper_mark_eV": -2.7}, "Al 3p": {"electrons_per_atom": 2.7, "centre_eV": -2.68, "lower_mark_eV": -5.6, "upper_mark_eV": -0.4}}, "states_at_the_fermi_level_per_eV_per_atom": 0.56, "mean_states_per_eV_per_atom_in_ranges_from_the_fermi_level": {"−1.5 to 0 eV": 0.49, "−0.3 to 0 eV": 0.53, "0 to 0.3 eV": 0.51, "0 to 1.5 eV": 0.35}, "shares_at_the_fermi_level_percent": {"Y 4d": 47, "Al 3p": 25, "Cu 3d": 11, "the rest": 17}, "states_at_the_fermi_level_per_eV_per_atom_of_its_element": {"Y 4d": 1.05, "Cu 3d": 0.12, "Al 3p": 0.56}}, "ground_state": {"method": "r²SCAN", "program": "our DFT code", "energy_above_hull_meV_per_atom": 16, "magnetic_order": "none"}, "notes_on_the_results": {"notes": ["Within 1.5 eV of the Fermi level the density of states, per eV and atom and averaged over about 0.1 eV, is highest (0.59) at +0.50 eV. Within 1.5 eV of the Fermi level it is lowest (0.16) at +1.15 eV.", "The remaining notes are on the crystal's structure and ground state.", "Learned potentials relaxed some other structures of this formula and put them higher, and DFT didn't calculate them, so one may still be lower."]}, "run_times": {"this_property": ["Our DFT code, r²SCAN single point with density of states (8 atoms, 400 k-points, 2,592-point k-mesh for the density of states): 32 s on 4 vCPUs (AMD EPYC)."]}}